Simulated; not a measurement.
{"material": "amorphous As₃₁Ge₁₃Se₅₆", "nominal_atomic_percent": {"As": 31.0, "Ge": 13.0, "Se": 56.0}, "how_its_cells_were_made": "A learned potential (a NEP) cooled 6 melts of about 100 atoms (starting temperature 1200 K) at 0.7 K/ps, under 0.3 GPa, and another, PET-MAD, annealed them. VASP, in r²SCAN+rVV10 without spin, then relaxed each glass's atoms and volume at 0 K. The melts were cooled under a load, which was chosen to bring six trial glasses near their measured densities. So fast a quench leaves more disorder than a real glass has, and the composition may really crystallise or unmix.", "cell": "Number 5 of 6. One cell's values scatter about the glass's.", "atoms_in_the_cell": {"As": 30, "Ge": 13, "Se": 55}, "structure": {"method": "A learned potential's quench, last relaxed in r²SCAN+rVV10 by our DFT code.", "cubic_cell_side_angstrom": 14.197, "positions_angstrom": {"As": [[9.67, 12.0, 12.39], [6.56, 1.9, 10.2], [2.24, 2.81, 2.93], [7.84, 8.15, 10.62], [12.25, 2.55, 9.09], [7.45, 13.48, 3.47], [9.96, 1.51, 11.91], [8.03, 4.26, 12.73], [8.0, 13.26, 1.04], [0.67, 2.95, 0.94], [8.83, 3.94, 5.08], [9.71, 4.66, 1.49], [3.86, 11.12, 11.74], [13.09, 10.79, 9.44], [4.72, 4.8, 11.49], [0.32, 5.81, 4.06], [1.28, 8.6, 11.32], [4.87, 11.72, 13.93], [6.35, 1.48, 3.04], [2.92, 7.61, 5.23], [4.73, 1.42, 8.56], [1.22, 3.89, 8.39], [1.96, 12.82, 9.52], [12.1, 2.71, 6.61], [9.36, 13.69, 10.56], [10.5, 0.81, 6.12], [5.22, 13.17, 8.19], [0.4, 0.59, 9.54], [11.76, 3.69, 0.46], [13.19, 4.84, 9.04]], "Ge": [[6.55, 10.23, 2.21], [9.7, 7.98, 8.04], [5.22, 9.37, 8.68], [6.37, 1.57, 6.77], [12.62, 10.03, 13.46], [2.56, 10.98, 6.54], [7.52, 9.03, 5.49], [2.78, 14.17, 1.36], [11.33, 13.32, 13.68], [13.23, 13.3, 6.79], [11.02, 9.12, 4.92], [1.4, 6.12, 11.3], [12.07, 7.58, 1.86]], "Se": [[2.45, 5.77, 9.19], [5.52, 12.03, 3.38], [12.85, 2.23, 2.04], [9.62, 6.59, 9.93], [12.1, 13.75, 4.75], [3.45, 13.46, 11.29], [13.56, 8.42, 9.93], [6.96, 13.88, 11.06], [5.8, 10.28, 6.56], [5.94, 10.73, 10.56], [1.45, 1.06, 13.9], [12.46, 10.52, 3.65], [11.83, 8.35, 7.07], [4.9, 1.86, 4.94], [9.65, 5.88, 13.58], [5.92, 7.23, 9.34], [0.78, 6.97, 6.15], [9.24, 10.64, 5.37], [3.59, 13.1, 6.34], [10.83, 4.72, 6.17], [0.13, 11.11, 6.93], [13.18, 12.09, 0.27], [11.54, 13.3, 8.35], [7.25, 13.56, 6.91], [1.8, 0.48, 3.44], [8.22, 7.01, 6.44], [5.34, 2.54, 12.2], [11.27, 10.39, 11.43], [5.27, 9.46, 0.36], [10.87, 8.82, 0.26], [6.38, 5.99, 12.8], [6.64, 8.22, 3.45], [0.44, 8.77, 13.58], [0.59, 0.88, 7.12], [10.18, 3.11, 10.16], [13.87, 8.86, 2.77], [7.92, 3.22, 0.72], [9.67, 1.97, 4.02], [13.14, 5.7, 0.85], [2.42, 6.59, 3.07], [10.51, 7.19, 3.61], [2.58, 9.89, 4.43], [13.48, 5.04, 11.41], [2.7, 11.87, 0.76], [4.85, 1.14, 1.15], [8.68, 10.98, 1.51], [2.88, 5.25, 12.99], [10.19, 0.06, 1.35], [2.85, 9.43, 8.37], [0.91, 3.55, 4.77], [0.38, 11.78, 11.03], [12.23, 0.86, 12.34], [8.67, 9.86, 9.04], [1.73, 2.46, 10.25], [8.06, 3.15, 7.24]]}}, "density": {"method": "The volume that VASP's r²SCAN+rVV10 gave after the learned potential's quench.", "known_error": "It was about 4% under the measured density in 32 chalcogenide glasses and films.", "g_per_cm3": 4.37}, "thermal_conductivity": {"method": "Calculated by the harmonic theory of Allen and Feldman, in r²SCAN+rVV10 without spin, by our plane-wave PAW DFT code. That relaxed the cell's atoms again at its volume, to 0.003 eV/Å, and found its force constants by perturbation theory, at 300 eV and Γ. They were interpolated to 4×4×4 wavevectors, with the long-ranged forces of the Born charges. A mode's diffusivity sums its couplings to the others by the heat flux, and we gave that sum's delta function a Gaussian's standard deviation of 0.41 meV, which is four spacings of the lower half of the modes. The modes have Bose–Einstein statistics, and the structure is frozen at every temperature. Anharmonicity, the long free paths of sound waves, any electrons' heat and a film's interfaces are left out.", "known_error": "It usually reads low, and it failed its check on changes. For about 35 chalcogenide glasses and films at room temperature, it gave a median of about 0.75 of the measured value, and 0.6 to 1.15 for eight in ten. Most bulk selenides read about 0.7, as did Ge₂Sb₂Te₅, the best-measured film, while one laboratory's films and two Te-rich glasses mostly read high. It followed the changes among bulk Ge–Ga–Se glasses, but among like tellurides it did worse than assuming none. Other temperatures are unchecked, and many such glasses soften or crystallise below 600 K.", "at_300_k_w_per_m_k": 0.152, "along_x_y_and_z_at_300_k_w_per_m_k": [0.163, 0.154, 0.14], "by_temperature_w_per_m_k": {"100 K": 0.136, "150 K": 0.145, "200 K": 0.149, "250 K": 0.151, "300 K": 0.152, "400 K": 0.154, "500 K": 0.154, "600 K": 0.154}}, "dielectric_response": {"method": "Perturbation theory in r²SCAN+rVV10 by our DFT code, on one shifted k-point, with the ions' part from the harmonic modes at Γ. One soft mode can dominate that part in a cell.", "known_error": "These weren't checked against measurements, and defect levels in a quenched cell's gap can inflate them. In 99 chalcogenide cells the electronic constant was a median 6% above that of a method in VASP, and the static one 9%.", "electronic_dielectric_constant": 7.85, "static_dielectric_constant": 11.3, "mean_born_charges_e": {"As": 1.22, "Ge": 2.45, "Se": -1.24}}, "run_times": ["r²SCAN+rVV10 relaxation, perturbation theory with a field and Allen–Feldman sums in our DFT code (98 atoms): 956 s on 16 vCPUs (AMD EPYC)."]}